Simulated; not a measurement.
{"formula": "SrPtGe3", "space_group": "I4mm", "property": "Seebeck coefficient against doping and temperature", "of": {"carriers": "electrons"}, "method": {"name": "Boltzmann equation at a constant relaxation time, on HSE06's bands with spin–orbit coupling, as our own script fitted them to its levels and r²SCAN's", "program": "The DFT code and BoltzTraP2 26.3.1", "known_error": "In our tests on five undoped semimetals at 300 K, it had the wrong sign in two, and missed the measured coefficients by 8 to 79 μV/K, while it gave another, Fe₂VAl, a false gap of about 1 eV. In later tests with the DFT code on ScAs and WSi₂, whose bands overlap by over 1 eV, it had the right signs, and missed their small coefficients by up to 7 μV/K. Our only test on a doped crystal whose bands overlap by over 0.1 eV in r²SCAN was Cu₃SbSe₄, which is really a semiconductor, and there it missed measured coefficients by up to 370 μV/K."}, "notes": ["Each mass is that of one parabolic band with as many electrons and the same conductivity or Seebeck coefficient. Those are of the electrons alone, and count the undoped crystal's own among them.", "The values without an axis are for grains of all orientations side by side.", "While one sign of carrier conducts, the coefficient depends on how the relaxation time changes with energy, and not on its length. The second set of values has scattering in proportion to the density of states, which in doped crystals missed measurements by more, nearly always falling short, and sometimes had the wrong sign. Among undoped semimetals it had the measured sign in CoSi, NbP, NbAs, TaAs and ScAs, but on r²SCAN's bands not in Fe₂VAl.", "Doping only moves the Fermi level in the static crystal's bands, which is crude at 10²¹ per cm³. Phonon drag and polarons are left out, and whether the crystal can be so doped or so heated isn't calculated."], "caution": "Some of these results are doubtful; see the notes after them.", "values": {"net_doping_per_cm3": [1e+18, 1e+19, 1e+20, 1e+21], "seebeck_coefficient_microvolt_per_K": {"300 K": [-2, -2, -2, -4], "600 K": [-6, -6, -6, -7], "900 K": [-9, -9, -9, -10]}, "seebeck_coefficient_with_scattering_by_density_of_states_microvolt_per_K": {"300 K": [-2, -2, -2, 1], "600 K": [-3, -3, -3, -1], "900 K": [-5, -5, -5, -5]}, "seebeck_coefficient_by_axis_microvolt_per_K": {"a": {"300 K": [-4, -4, -4, -6], "600 K": [-9, -9, -9, -12], "900 K": [-15, -15, -15, -17]}, "c": {"300 K": [2, 2, 2, 2], "600 K": [4, 4, 4, 6], "900 K": [7, 7, 7, 9]}}, "conductivity_over_relaxation_time_1e18_per_ohm_m_s": {"300 K": [470, 470, 470, 480], "600 K": [470, 470, 470, 490], "900 K": [470, 470, 470, 490]}, "conductivity_over_relaxation_time_by_axis_1e18_per_ohm_m_s": {"a": {"300 K": [510, 510, 520, 540], "600 K": [520, 520, 520, 550], "900 K": [520, 520, 530, 550]}, "c": {"300 K": [370, 370, 370, 360], "600 K": [370, 370, 370, 360], "900 K": [370, 370, 370, 360]}}, "undoped_seebeck_coefficient_microvolt_per_K": {"300 K": -2, "600 K": -6, "900 K": -9}, "undoped_seebeck_coefficient_with_scattering_by_density_of_states_microvolt_per_K": {"300 K": -2, "600 K": -3, "900 K": -5}, "undoped_seebeck_coefficient_by_axis_microvolt_per_K": {"a": {"300 K": -4, "600 K": -9, "900 K": -15}, "c": {"300 K": 2, "600 K": 4, "900 K": 7}}, "undoped_conductivity_over_relaxation_time_1e18_per_ohm_m_s": {"300 K": 470, "600 K": 470, "900 K": 470}, "undoped_conductivity_over_relaxation_time_by_axis_1e18_per_ohm_m_s": {"a": {"300 K": 510, "600 K": 520, "900 K": 520}, "c": {"300 K": 370, "600 K": 370, "900 K": 370}}, "undoped_carriers_of_each_sign_per_cm3": {"300 K": 3.2e+21, "600 K": 3.3e+21, "900 K": 3.3e+21}, "fermi_level_above_the_conduction_band_bottom_eV": {"300 K": [0.8, 0.8, 0.81, 0.88], "600 K": [0.8, 0.8, 0.81, 0.88], "900 K": [0.8, 0.8, 0.81, 0.87]}, "conductivity_mass_in_electron_masses": {"300 K": [0.34, 0.34, 0.35, 0.36], "600 K": [0.35, 0.35, 0.35, 0.36], "900 K": [0.35, 0.35, 0.35, 0.37]}, "seebeck_mass_in_electron_masses": {"300 K": [0.96, 0.96, 0.97, 1.1], "600 K": [0.97, 0.97, 0.97, 1.0], "900 K": [0.96, 0.96, 0.96, 0.99]}, "highest_power_factor_over_relaxation_time_1e10_W_per_m_K2_s": {"300 K": 0.79, "600 K": 2.6, "900 K": 5.1}, "doping_at_that_power_factor_per_cm3": {"300 K": 1e+21, "600 K": 1e+21, "900 K": 1e+21}, "seebeck_coefficient_at_that_power_factor_microvolt_per_K": {"300 K": -4, "600 K": -7, "900 K": -10}, "overlap_of_these_bands_eV": 2.79}, "structure": {"cell": {"a": 4.504, "c": 10.152}, "sites": [["Sr", "2a", 0, 0, 0], ["Pt", "2a", 0, 0, 0.3534], ["Ge", "2a", 0, 0, 0.5973], ["Ge", "4b", 0, 0.5, 0.244]], "relaxed_in": "r²SCAN", "starting_structure": "a calculated one from the Materials Project"}, "ground_state": {"method": "r²SCAN", "program": "dft", "energy_above_hull_meV_per_atom": 0, "magnetic_order": "none"}, "notes_on_the_results": {"notes": ["The bands are r²SCAN's, corrected by a fit to HSE06's own levels at 44 k-points. Near the edges the fit misses a point that is left out of it by about 7 meV, on average.", "The bands have an overlap of 2.79 eV, against an overlap of 2.56 eV in r²SCAN with spin–orbit coupling. A narrow gap or an overlap can change much with the method, and these results with it.", "Within 0.3 eV of their bottom, the conduction bands have minima at a point near k = (0.32, 0.05, 0) (8 valleys, with one spin), at a point near k = (0.16, 0.16, 0) (4 valleys, with one spin, 0.06 eV higher) and at a point near k = (0.16, 0.15, 0.01) (4 valleys, with one spin, 0.13 eV higher). Here k is in the reciprocal axes of the conventional cell. Valleys with a barrier of under 15 meV between them count as one. Where the coupling parts the spins, a valley that is named for a point may lie beside it.", "BoltzTraP2 interpolated the bands from 801 k-points that symmetry leaves distinct, and misses further points in and around the overlap by about 11 meV.", "If the real crystal has a gap, even HSE06 may leave it too narrow or closed, since the structure was relaxed without one, which can move the bonds that set it.", "The undoped crystal's own electrons and holes change the coefficient by 10 μV/K or more up to 10²¹ per cm³ at 300 K, up to 10²¹ at 600 K and up to 10²¹ at 900 K, and the second set's often at heavier doping and lower temperature too. Those values hang on the overlap, and on giving electrons and holes the same relaxation time.", "The undoped values hang on the overlap, and the coefficient above all on the assumption that electrons and holes have the same relaxation time.", "The highest power factor is sought among the dopings of 10¹⁷ to 10²¹ per cm³ that give the coefficient the carriers' own sign, and leave the Fermi level within 0.5 eV of the overlap. At 300, 600 and 900 K it is still rising at one of those limits. At 300, 600 and 900 K its coefficient is under 100 μV/K in size, so the carriers' own conduction of heat would leave a poor thermoelectric."]}, "run_times": {"this_property": ["r²SCAN+SOC single point with band energies, 10 runs (5 atoms, 512 k-points): from 13 s (bands at 12 k-points) to 26 s (bands at 132 k-points) on 16 vCPUs (AMD EPYC), summing to 3.5 min.", "Gaussian-process model of a hybrid's correction to the bands, 3 runs: 2 s each on 4 vCPUs (Intel Xeon), summing to 6 s.", "HSE06+SOC single point with band energies, 2 runs (5 atoms, 75 k-points, light settings): 4.6 min (bands at 14 k-points) and 5.4 min (bands at 18 k-points) on 16 vCPUs (AMD EPYC).", "BoltzTraP2, band interpolation and Boltzmann transport (5 atoms, 16 bands, 801 irreducible k-points): 46 s on 4 vCPUs (Intel Xeon).", "BoltzTraP2, band interpolation and search for valleys (5 atoms, 16 bands, 801 irreducible k-points): 32 s on 4 vCPUs (Intel Xeon).", "Together these used 3.7 vCPU-hours."]}}